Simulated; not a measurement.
{"series": "Guests put into the same voids of amorphous Ru₄₆W₂₈N₂₆, in which only the guest changes", "guest": "Ga", "host": "amorphous Ru₄₆W₂₈N₂₆", "what": "One extra Ga atom, put in turn into each cell's roomiest void and the roomiest that lies 4.5 Å or more from that, and the lowest way that was found out of the place in which it comes to rest. That can be the site of a host atom, which it has pushed away. These are single hops, often uphill or with neighbours moving too, and not a path across the film.", "method": "Plane-wave PAW DFT in our DFT code, in neutral cells at the host's own lattice, with a Gaussian smearing of 0.1 eV and no vibrational terms. r²SCAN relaxed the atoms to about 0.025 eV/Å, and ran climbing-image elastic bands to 0.06, at the one k-point (¼, ¼, ¼) and without the program's default test that a top has only one unstable direction. Its energies are single points with a search for lower electronic states, on a shifted 2×2×2 mesh, with a smooth cutoff centred on 510 eV, and are extrapolated to no smearing. PBEsol and RPBE have the same structures, scaled to the host's volume in that functional, with no relaxation or search of their own, so a very low barrier can come out negative. They start from r²SCAN's state, or for a foreign guest from V to Ni afresh, with a moment on it.", "search": "The learned potential PET-MAD-S 1.6 let the guest fall, up to six times, to any lower state that it found within 2 Å or behind a barrier under 0.3 eV. It then pulled it in up to 16 directions until it rested in a well 2 Å or more away, and relaxed up to six of those paths. r²SCAN ran up to four of the lowest. From r²SCAN's start, another learned potential then made bands to up to 32 points around the guest, and r²SCAN ran up to three of the lowest. Where r²SCAN met a lower start, both searches proposed again from there, for up to six rounds in all. r²SCAN's lowest band from the last start that moves the guest 1.8 Å or more is given, with any that ends in a well preferred. In 1 of the voids a like guest's result pointed to a much lower path or site, so its path, or its whole structure with this guest in its place, was tried too, with more rounds from any lower start. ", "definitions": "The solution energy is the cell's with the guest, less the host's and that of an atom of the guest's element. Where the host relaxed to a lower state once the guest was taken out, that state is the reference (host_settled_by_eV). The barrier is the path's top over its start, and the top over the element is the sum of those two. Any settling of the glass along the path counts in its top and end. Where the guest's resting place includes the chief moves of a still lower state, which the same cell reached once a guest was taken out in another run, that one is the reference (host_settled_in_another_run_by_eV). An element's reference is its crystal, relaxed in each functional: orthorhombic (α) Ga. A rate is (kT/h) exp(−barrier/kT), with that prefactor assumed, for a guest that is already at the start. It ignores the hop back, and so is no rate of diffusion. Neighbours lie within 0.45 Å of the sum of the two covalent radii. Charges and volumes are Bader's, and are null where the program warned of unstable basins at or beside the guest, and for Be, whose charges proved erratic. Moments are Hirshfeld's, and in a host that is otherwise no magnet a small one on the cell alone may be an artefact. atoms_near lists those within 3.6 Å of the guest, by their x, y and z from it in Å. band is at the one k-point, and gives each image's distance of the guest from its start in Å, and its energy in eV. Of the other bands, an unfinished one was usually stopped as too high, so its top is no saddle, and one to no well ends under 0.05 eV below its top. band's_warnings are the program's own codes. estimated_change_at_a_relaxed_volume_eV comes from the pressures and the bulk modulus, and isn't included in any value.", "lab_check": "This missed its check. It rests on three loose measurements of Cu's activation energy, with a mark of 25% on average. The last probably includes the energy of solution, and our mean top over the element is 58% under it. We found no value that we could use for amorphous Ta–N, Ta–Si–N, Ti–Si–N, W–N or a carbide. In 32 scored cases in metallic glasses the same barrier was on average 53% off, and too low in all. So these single hops' barriers and rates shouldn't be taken for those of long-range diffusion. No solution energy was checked.", "known_errors": "Sites differ, so in nitrides and carbides a case's mean solution energy has a standard error of about 0.24 eV (34% of its typical size), and its mean barrier one of 0.23 eV (18%). In other hosts those are 0.16 eV (26%) and 0.18 eV (16%). A missed path leaves a barrier too high, and a missed site leaves a solution energy too high and usually its barrier too low. A settling of the glass that no run exposed counts as binding, and leaves a solution energy too low. The later rounds of the search lowered the first round's top by over 0.1 eV in 161 of 791 voids. In 5% of hops the motion across the top is chiefly the host's, so the barrier of the guest's own step may differ. In 15 cases, a search twice as hard from another seed moved 90 solution energies by a mean of 0.24 eV (31% of their mean size): 22 down and 14 up by over 0.1 eV, and at worst by 2.0. It moved 88 barriers by a mean of 0.29 eV (22% of their mean size): 22 down and 24 up by over 0.1 eV, and at worst by 2.5. It moved those 15 cases' mean barriers by a mean of 0.16 eV (12% of their mean size). Going from the one k-point to the mesh moved 1309 barriers of voids and vacancies by a mean of 0.05 eV (5% of their mean size), and a 3×3×3 mesh then moved 16 voids' barriers by a mean of 0.02 eV (1% of their mean size). VASP's r²SCAN, on the same structures, differed from 23 barriers by a mean of 0.005 eV (0.5% of their mean size). The test of a top's order left 13 voids' barriers unchanged, 12 of them in metallic glasses. Three more, in trial cells of nitrides, gave no comparison, as the repeat found a lower start. No larger cell was tried.", "the_host": {"cells": "3 periodic cells with no surface, chosen from four or five for a low energy and no strong Bragg peak, though so small a cell can be partly ordered or demixed. Learned potentials quenched them from the melt (NEP89, under 1 GPa, at about 9 and 30 K/ps; PET-MAD-S 1.6 at about 200 K/ps), with springs to keep hot anions from pairing. The learned PET-MAD-S 1.6 annealed each briefly and kept whichever of 400 or more local disturbances, swaps of unlike atoms among them, lowered it, and r²SCAN relaxed it to about zero stress. Such a glass can still settle further, and a deposited film can be more porous, less pure or crystalline.", "atoms_in_a_cell": {"N": 28, "Ru": 50, "W": 30}, "in_r²SCAN_without_spin": {"density_g_cm3": 13.04, "one_cell's_rough_bulk_modulus_GPa": 260, "states_at_the_Fermi_level_per_eV_and_atom": 0.58, "mean_Bader_charges_e": {"N": -1.32, "Ru": -0.07, "W": 1.34}}}, "over_the_voids": {"solution_energy_eV": {"count": 6, "mean": {"r²SCAN": -0.11, "PBEsol": -0.26, "RPBE": 0.13}, "r²SCAN's_range": [-0.73, 0.41], "r²SCAN's_standard_error": 0.2, "methods'_agreement_beyond_0.05_eV": {"on_each_member's_sign": {"agree": 4, "disagree": 1, "too_close_to_tell": 1}, "on_each_pair's_order": {"agree": 13, "disagree": 1, "too_close_to_tell": 1}}}, "barrier_eV": {"count": 6, "mean": {"r²SCAN": 1.3, "PBEsol": 1.3, "RPBE": 1.14}, "r²SCAN's_range": [0.64, 2.37], "r²SCAN's_standard_error": 0.26, "methods'_agreement_beyond_0.05_eV": {"on_each_member's_sign": {"agree": 6, "disagree": 0}, "on_each_pair's_order": {"agree": 12, "disagree": 0, "too_close_to_tell": 3}}}, "top_over_the_element_eV": {"count": 6, "mean": {"r²SCAN": 1.19, "PBEsol": 1.04, "RPBE": 1.27}, "r²SCAN's_range": [-0.09, 2.4], "r²SCAN's_standard_error": 0.33, "methods'_agreement_beyond_0.05_eV": {"on_each_member's_sign": {"agree": 5, "disagree": 0, "too_close_to_tell": 1}, "on_each_pair's_order": {"agree": 13, "disagree": 0, "too_close_to_tell": 2}}}}, "voids": [{"cell": 1, "solution_energy_eV": {"r²SCAN": 0.33, "PBEsol": 0.1, "RPBE": 0.58}, "barrier_eV": {"r²SCAN": 1.03, "PBEsol": 1.16, "RPBE": 0.84}, "top_over_the_element_eV": {"r²SCAN": 1.35, "PBEsol": 1.26, "RPBE": 1.43}, "end_over_start_eV": {"r²SCAN": 0.46, "PBEsol": 0.75, "RPBE": 0.3}, "log10_of_the_hop's_rate_per_s": {"100 °C": {"r²SCAN": -1.0, "PBEsol": -2.8, "RPBE": 1.5, "spread": 4.3}, "400 °C": {"r²SCAN": 5.5, "PBEsol": 4.5, "RPBE": 6.8, "spread": 2.3}}, "in_r²SCAN": {"start's_distance_from_the_void_Å": 1.1, "at_the_start": {"neighbours": {"N": {"count": 1, "shortest_Å": 2.02, "mean_Å": 2.02}, "Ru": {"count": 3, "shortest_Å": 2.52, "mean_Å": 2.67}, "W": {"count": 4, "shortest_Å": 2.67, "mean_Å": 2.77}}, "charge_e": 0.34, "volume_Å³": 14.3, "moment_μB": 0.0, "atoms_near": "N -0.12 -0.43 1.97; Ru 2.18 -0.40 -1.21; W -0.17 0.36 -2.64; Ru 2.27 1.13 0.84; W -0.61 2.61 0.18; W 1.21 -1.94 1.59; Ru -2.01 0.44 1.90; N -1.10 1.97 -1.70; N -2.88 -0.58 0.32; W -2.62 0.81 -1.11; N 0.92 -1.38 -2.47; N 1.21 2.83 0.80; W 0.20 1.24 3.15; N 0.76 -3.31 0.22; N -1.76 -2.88 -0.63"}, "host_atoms_displaced_over_1_Å_at_the_start": {"N": 1}, "rise_in_the_cell's_pressure_on_insertion_GPa": 1.29, "estimated_change_at_a_relaxed_volume_eV": {"solution_energy": -0.03, "barrier": -0.06}, "at_the_top": {"neighbours": {"N": {"count": 2, "shortest_Å": 1.93, "mean_Å": 1.96}, "Ru": {"count": 3, "shortest_Å": 2.39, "mean_Å": 2.62}, "W": {"count": 3, "shortest_Å": 2.62, "mean_Å": 2.85}}, "charge_e": 0.91, "volume_Å³": 11.7, "moment_μB": 0.0, "atoms_near": "N -1.77 0.06 -0.76; N -0.04 1.31 1.50; Ru 1.93 0.03 1.41; Ru 1.72 -1.44 -0.83; W -0.88 -0.81 -2.33; N -1.02 -1.30 2.06; W -2.05 1.61 0.80; Ru 2.57 1.56 -0.73; N -1.22 2.83 -0.59; N 0.29 -2.41 -2.04; W 0.50 -2.55 1.86; W -0.39 0.19 3.31; Ru 1.59 2.67 1.42"}, "moving_most_across_the_top": "the guest", "at_the_end": {"neighbours": {"Ru": {"count": 5, "shortest_Å": 2.39, "mean_Å": 2.56}, "W": {"count": 2, "shortest_Å": 2.81, "mean_Å": 2.86}}, "charge_e": 0.36, "volume_Å³": 13.4, "moment_μB": 0.0}, "jump_Å": 2.87, "neighbours_left_behind": 5, "other_atoms_that_moved_over_1_Å": ["N 1.2"], "band": [[0.0, 0.0], [0.3], [0.3, 0.69], [0.5, 0.61], [1.3, 0.95], [2.2, 0.46], [2.3, 0.21], [2.4, 0.41], [2.4, 0.55], [2.7, 0.66], [2.9, 0.51]], "band's_warnings": ["neb_end_point"], "other_bands'_tops_eV": ["0.95", "1.35", "1.07 (unfinished)", "1.33 (unfinished)", "1.34 (unfinished)", "1.36 (unfinished)"], "moved_with_spin": false, "rise_in_the_cell's_pressure_from_start_to_top_GPa": 1.02}}, {"cell": 1, "solution_energy_eV": {"r²SCAN": -0.73, "PBEsol": -0.71, "RPBE": -0.44}, "barrier_eV": {"r²SCAN": 0.64, "PBEsol": 0.29, "RPBE": 0.48}, "top_over_the_element_eV": {"r²SCAN": -0.09, "PBEsol": -0.42, "RPBE": 0.03}, "end_over_start_eV": {"r²SCAN": 0.09, "PBEsol": 0.01, "RPBE": 0.1}, "log10_of_the_hop's_rate_per_s": {"100 °C": {"r²SCAN": 4.3, "PBEsol": 8.9, "RPBE": 6.4, "spread": 4.6}, "400 °C": {"r²SCAN": 8.4, "PBEsol": 10.9, "RPBE": 9.6, "spread": 2.5}}, "in_r²SCAN": {"start's_distance_from_the_void_Å": 0.6, "at_the_start": {"neighbours": {"N": {"count": 2, "shortest_Å": 1.9, "mean_Å": 1.94}, "Ru": {"count": 4, "shortest_Å": 2.44, "mean_Å": 2.68}, "W": {"count": 2, "shortest_Å": 3.21, "mean_Å": 3.22}}, "charge_e": 0.98, "volume_Å³": 11.7, "moment_μB": 0.0, "atoms_near": "N 1.08 -1.56 -0.12; N -1.00 -0.55 -1.61; Ru 0.33 2.41 -0.22; Ru -1.34 0.81 1.93; Ru 0.77 -0.26 -2.66; N -2.79 0.71 0.47; N 0.52 1.10 2.71; Ru -1.22 1.37 -2.41; N 0.37 -1.95 2.46; N 3.07 0.22 0.77; W -2.91 -0.72 -1.15; W 2.91 -1.18 -0.73; W 2.27 1.59 1.95; W 0.92 -3.11 1.05; N -2.73 -1.90 0.73; W -2.37 2.45 -0.47; Ru 1.08 -2.81 -1.82"}, "host_atoms_displaced_over_1_Å_at_the_start": {}, "rise_in_the_cell's_pressure_on_insertion_GPa": 1.98, "estimated_change_at_a_relaxed_volume_eV": {"solution_energy": -0.06, "barrier": 0.02}, "at_the_top": {"neighbours": {"N": {"count": 1, "shortest_Å": 2.36, "mean_Å": 2.36}, "Ru": {"count": 5, "shortest_Å": 2.39, "mean_Å": 2.65}, "W": {"count": 2, "shortest_Å": 3.06, "mean_Å": 3.08}}, "charge_e": 0.61, "volume_Å³": 13.9, "moment_μB": 0.0, "atoms_near": "N 0.78 -2.22 -0.13; Ru -0.21 2.17 0.97; Ru 0.55 -1.23 -2.02; N -1.35 -1.48 -1.53; Ru -1.47 0.45 -2.23; Ru -1.59 -0.01 2.29; Ru 1.15 1.52 -2.25; W -2.68 1.46 -0.26; N 2.80 -0.60 1.11; N 0.28 0.24 3.07; W 1.99 0.82 2.23; N 1.72 2.32 1.15; N -3.00 -0.21 0.82; W 2.72 -2.03 -0.38; W -3.08 -1.65 -0.76"}, "moving_most_across_the_top": "the guest", "at_the_end": {"neighbours": {"Ru": {"count": 4, "shortest_Å": 2.41, "mean_Å": 2.52}, "W": {"count": 1, "shortest_Å": 2.71, "mean_Å": 2.71}}, "charge_e": 0.43, "volume_Å³": 15.2, "moment_μB": 0.0}, "jump_Å": 2.49, "neighbours_left_behind": 5, "other_atoms_that_moved_over_1_Å": ["Ru 1.2", "Ru 1.1"], "band": [[0.0, 0.0], [0.1, 0.17], [0.3, 0.13], [0.9], [1.9, 0.48], [2.5, 0.24], [2.5, -0.04]], "other_bands'_tops_eV": ["1.09", "1.48", "1.48 (unfinished)", "1.64 (unfinished)"], "moved_with_spin": false, "rise_in_the_cell's_pressure_from_start_to_top_GPa": -0.36}}, {"cell": 2, "solution_energy_eV": {"r²SCAN": 0.03, "PBEsol": -0.01, "RPBE": 0.25}, "barrier_eV": {"r²SCAN": 2.37, "PBEsol": 2.23, "RPBE": 2.18}, "top_over_the_element_eV": {"r²SCAN": 2.4, "PBEsol": 2.21, "RPBE": 2.42}, "end_over_start_eV": {"r²SCAN": 1.91, "PBEsol": 2.03, "RPBE": 1.72}, "log10_of_the_hop's_rate_per_s": {"100 °C": {"r²SCAN": -19.1, "PBEsol": -17.2, "RPBE": -16.5, "spread": 2.6}, "400 °C": {"r²SCAN": -4.6, "PBEsol": -3.5, "RPBE": -3.1, "spread": 1.5}}, "in_r²SCAN": {"start's_distance_from_the_void_Å": 0.8, "at_the_start": {"neighbours": {"Ru": {"count": 6, "shortest_Å": 2.55, "mean_Å": 2.62}, "W": {"count": 3, "shortest_Å": 2.73, "mean_Å": 2.97}}, "charge_e": 0.36, "volume_Å³": 12.6, "moment_μB": 0.0, "atoms_near": "N -1.72 -0.69 -1.57; Ru 1.42 0.74 1.99; Ru -1.13 -0.49 2.24; Ru 1.87 -1.63 -0.63; Ru 0.82 2.34 -0.66; Ru -0.98 -2.50 0.41; W -0.94 0.92 -2.40; Ru -2.75 0.35 -0.19; N 2.42 -0.90 1.13; W -0.84 2.12 1.91; Ru 1.19 -2.14 2.07; W -0.31 -2.06 -2.43; N 0.91 1.75 -2.69; N -2.59 2.10 0.86; Ru 3.39 0.62 0.12"}, "host_atoms_displaced_over_1_Å_at_the_start": {"N": 1, "Ru": 1}, "rise_in_the_cell's_pressure_on_insertion_GPa": 2.18, "estimated_change_at_a_relaxed_volume_eV": {"solution_energy": -0.09, "barrier": -0.11}, "at_the_top": {"neighbours": {"Ru": {"count": 7, "shortest_Å": 2.34, "mean_Å": 2.62}, "W": {"count": 1, "shortest_Å": 2.64, "mean_Å": 2.64}}, "charge_e": 0.25, "volume_Å³": 13.1, "moment_μB": 0.0, "cell's_moment_μB": 0.5, "atoms_near": "Ru -2.18 -0.80 0.30; Ru 2.01 1.27 0.06; Ru 1.78 -1.79 0.11; Ru 0.31 1.33 2.24; W -0.32 2.62 -0.09; Ru -0.62 -1.98 -1.65; Ru 0.20 -1.38 2.37; N -1.29 -2.62 0.16; N 2.86 -0.41 -0.81; Ru -2.22 0.74 -1.99; N -1.11 -0.56 -3.09; Ru 2.56 -0.28 2.18; N -2.12 2.52 -0.94; N -1.26 2.80 1.67; Ru -2.22 -0.03 2.73"}, "moving_most_across_the_top": "N, 3.0 Å from the guest", "at_the_end": {"neighbours": {"Ru": {"count": 7, "shortest_Å": 2.35, "mean_Å": 2.58}, "W": {"count": 1, "shortest_Å": 2.9, "mean_Å": 2.9}}, "charge_e": 0.38, "volume_Å³": 12.4, "moment_μB": 0.0}, "jump_Å": 2.48, "neighbours_left_behind": 5, "other_atoms_that_moved_over_1_Å": ["Ru 1.8"], "band": [[0.0, 0.0], [0.0, 0.24], [0.1, 0.2], [0.2], [0.4, 1.14], [1.0, 1.89], [1.8, 2.36], [2.0, 2.48], [2.4, 2.21], [2.4, 2.09], [2.5, 2.03]], "other_bands'_tops_eV": ["2.77", "2.80", "2.92", "3.57", "2.90 (unfinished)", "3.25 (unfinished)", "3.64 (unfinished)", "4.05 (unfinished)"], "moved_with_spin": false, "rise_in_the_cell's_pressure_from_start_to_top_GPa": 1.15}}, {"cell": 2, "took_the_site_of_a_host_atom": "Ru", "solution_energy_eV": {"r²SCAN": 0.41, "PBEsol": 0.27, "RPBE": 0.58}, "barrier_eV": {"r²SCAN": 1.0, "PBEsol": 1.01, "RPBE": 0.89}, "top_over_the_element_eV": {"r²SCAN": 1.41, "PBEsol": 1.28, "RPBE": 1.47}, "end_over_start_eV": {"r²SCAN": 0.25, "PBEsol": 0.16, "RPBE": 0.13}, "log10_of_the_hop's_rate_per_s": {"100 °C": {"r²SCAN": -0.6, "PBEsol": -0.8, "RPBE": 0.9, "spread": 1.7}, "400 °C": {"r²SCAN": 5.7, "PBEsol": 5.6, "RPBE": 6.5, "spread": 0.9}}, "in_r²SCAN": {"start's_distance_from_the_void_Å": 2.5, "at_the_start": {"neighbours": {"N": {"count": 1, "shortest_Å": 2.38, "mean_Å": 2.38}, "Ru": {"count": 7, "shortest_Å": 2.45, "mean_Å": 2.6}, "W": {"count": 2, "shortest_Å": 2.92, "mean_Å": 2.93}}, "volume_Å³": 11.3, "moment_μB": 0.0, "atoms_near": "N -0.14 0.72 2.26; Ru -0.35 2.26 0.88; Ru -0.08 -2.49 0.11; Ru 2.25 -1.15 -0.02; Ru -1.36 -0.93 -1.92; Ru 1.14 0.16 -2.34; Ru 2.26 1.61 -0.14; Ru -2.59 -1.04 0.39; N -1.75 2.24 -0.60; W -0.62 1.76 -2.24; W 1.21 -1.04 2.48; Ru 1.65 1.61 2.47; W -1.99 -0.16 2.73; N -1.21 -2.91 -1.58; Ru 1.30 -2.45 -2.22"}, "host_atoms_displaced_over_1_Å_at_the_start": {"Ru": 1}, "rise_in_the_cell's_pressure_on_insertion_GPa": 2.3, "estimated_change_at_a_relaxed_volume_eV": {"solution_energy": -0.09, "barrier": -0.02}, "at_the_top": {"neighbours": {"Ru": {"count": 7, "shortest_Å": 2.42, "mean_Å": 2.64}, "W": {"count": 3, "shortest_Å": 2.87, "mean_Å": 3.05}}, "charge_e": 0.37, "volume_Å³": 12.6, "moment_μB": 0.0, "atoms_near": "Ru -0.52 -0.18 -2.35; Ru -1.76 0.96 1.35; Ru 1.52 -1.63 1.00; Ru 1.82 1.60 0.91; Ru -0.99 -2.45 0.88; W -1.82 1.67 -1.46; Ru -2.55 -0.91 -0.94; Ru 0.55 -2.57 -1.37; W -0.14 -0.91 2.89; N 2.64 1.34 -0.99; W 1.15 2.47 -1.80; Ru 2.32 0.09 -2.49; N -0.59 3.22 -1.02; N -1.21 0.76 3.21"}, "moving_most_across_the_top": "Ru, 2.4 Å from the guest", "at_the_end": {"neighbours": {"Ru": {"count": 6, "shortest_Å": 2.41, "mean_Å": 2.58}, "W": {"count": 3, "shortest_Å": 2.8, "mean_Å": 2.9}}, "charge_e": 0.35, "volume_Å³": 12.2, "moment_μB": 0.0}, "jump_Å": 2.06, "neighbours_left_behind": 5, "other_atoms_that_moved_over_1_Å": ["Ru 2.0", "Ru 1.4"], "band": [[0.0, 0.0], [0.4, 0.59], [0.9, 0.58], [1.3, 1.07], [1.6, 0.75], [2.1, 0.39], [2.1, 0.31]], "other_bands'_tops_eV": ["1.13", "1.95 (unfinished)", "2.00 (unfinished)"], "moved_with_spin": false, "rise_in_the_cell's_pressure_from_start_to_top_GPa": 0.2}}, {"cell": 3, "doubts": ["Some of these results are doubtful; see the notes after them."], "solution_energy_eV": {"r²SCAN": -0.03, "PBEsol": -0.3, "RPBE": 0.17}, "barrier_eV": {"r²SCAN": 1.02, "PBEsol": 1.22, "RPBE": 0.9}, "top_over_the_element_eV": {"r²SCAN": 0.99, "PBEsol": 0.92, "RPBE": 1.07}, "end_over_start_eV": {"r²SCAN": 0.4, "PBEsol": 0.59, "RPBE": 0.51}, "log10_of_the_hop's_rate_per_s": {"100 °C": {"r²SCAN": -0.9, "PBEsol": -3.6, "RPBE": 0.8, "spread": 4.4}, "400 °C": {"r²SCAN": 5.5, "PBEsol": 4.0, "RPBE": 6.4, "spread": 2.4}}, "host_settled_by_eV": {"r²SCAN": 0.34}, "in_r²SCAN": {"start's_distance_from_the_void_Å": 0.4, "at_the_start": {"neighbours": {"N": {"count": 1, "shortest_Å": 2.12, "mean_Å": 2.12}, "Ru": {"count": 4, "shortest_Å": 2.46, "mean_Å": 2.67}, "W": {"count": 3, "shortest_Å": 2.71, "mean_Å": 2.77}}, "charge_e": 0.71, "volume_Å³": 11.9, "moment_μB": 0.0, "atoms_near": "N 1.91 -0.26 -0.86; Ru 0.17 -1.83 1.63; Ru -2.18 0.53 -1.13; N 0.81 2.41 -0.81; N -1.73 2.00 0.38; W -1.84 0.66 1.87; W 1.26 -2.33 -0.65; Ru 0.68 0.84 2.58; N -2.29 -1.44 -0.83; W 2.50 1.41 0.18; N -0.78 0.48 -2.76; Ru 1.29 1.00 -2.42; N -1.76 -1.34 2.02; N 1.02 -1.85 -2.56; N 1.73 2.34 1.74; N 2.28 -2.11 1.38; Ru -1.18 -3.11 -0.79; W -0.99 3.20 -1.06"}, "host_atoms_displaced_over_1_Å_at_the_start": {"N": 1}, "rise_in_the_cell's_pressure_on_insertion_GPa": 1.03, "estimated_change_at_a_relaxed_volume_eV": {"solution_energy": -0.04, "barrier": -0.14}, "at_the_top": {"neighbours": {"Ru": {"count": 4, "shortest_Å": 2.37, "mean_Å": 2.58}, "W": {"count": 3, "shortest_Å": 2.89, "mean_Å": 3.08}}, "charge_e": 0.49, "volume_Å³": 14.3, "moment_μB": 0.0, "atoms_near": "Ru -1.54 1.79 0.12; Ru 0.15 -2.41 -0.02; N 0.69 1.31 -2.08; Ru 1.33 -0.81 2.27; Ru -1.37 -1.21 -2.10; W 2.55 -1.36 0.09; N -0.70 -0.47 2.86; W -0.46 1.50 2.66; Ru -2.60 -0.54 1.66; N -0.24 2.88 1.25; N 2.48 -1.00 -1.85; W -1.15 1.31 -2.76; N 3.29 0.57 -0.11; W -0.96 -2.36 2.25; N -2.90 -1.74 -1.01; Ru 2.59 1.85 -1.59"}, "moving_most_across_the_top": "Ru, 2.8 Å from the guest", "at_the_end": {"neighbours": {"N": {"count": 1, "shortest_Å": 2.1, "mean_Å": 2.1}, "Ru": {"count": 6, "shortest_Å": 2.38, "mean_Å": 2.64}, "W": {"count": 1, "shortest_Å": 3.03, "mean_Å": 3.03}}, "charge_e": 0.6, "volume_Å³": 13.2, "moment_μB": 0.0}, "jump_Å": 3.42, "neighbours_left_behind": 7, "other_atoms_that_moved_over_1_Å": ["N 2.8", "Ru 1.8"], "band": [[0.0, 0.0], [0.8, 0.18], [1.2, 0.42], [1.6, 0.18], [1.5, 0.3], [1.5, 0.73], [1.7, 1.11], [2.4, 0.96], [3.0, 0.97], [3.2, 0.5], [3.4, 0.47]], "band's_warnings": ["neb_end_point"], "other_bands'_tops_eV": ["1.35", "1.35", "1.35", "2.11 (unfinished)", "2.32 (unfinished)", "2.44 (unfinished)"], "moved_with_spin": false, "rise_in_the_cell's_pressure_from_start_to_top_GPa": 1.63}, "notes_on_the_results": {"doubts": ["The host settled by 0.3 eV around this guest, so its cell is no longer quite the one that other guests met."]}}, {"cell": 3, "solution_energy_eV": {"r²SCAN": -0.66, "PBEsol": -0.93, "RPBE": -0.35}, "barrier_eV": {"r²SCAN": 1.75, "PBEsol": 1.89, "RPBE": 1.56}, "top_over_the_element_eV": {"r²SCAN": 1.1, "PBEsol": 0.95, "RPBE": 1.21}, "end_over_start_eV": {"r²SCAN": 1.66, "PBEsol": 1.83, "RPBE": 1.53}, "log10_of_the_hop's_rate_per_s": {"100 °C": {"r²SCAN": -10.8, "PBEsol": -12.6, "RPBE": -8.2, "spread": 4.4}, "400 °C": {"r²SCAN": 0.0, "PBEsol": -1.0, "RPBE": 1.5, "spread": 2.5}}, "host_settled_in_another_run_by_eV": {"r²SCAN": 0.37}, "in_r²SCAN": {"start's_distance_from_the_void_Å": 0.2, "at_the_start": {"neighbours": {"N": {"count": 1, "shortest_Å": 2.06, "mean_Å": 2.06}, "Ru": {"count": 6, "shortest_Å": 2.43, "mean_Å": 2.62}, "W": {"count": 3, "shortest_Å": 2.57, "mean_Å": 2.86}}, "charge_e": 0.5, "volume_Å³": 11.6, "moment_μB": 0.0, "atoms_near": "N -1.44 1.47 -0.09; Ru 1.69 0.35 1.71; Ru -0.36 1.59 -1.88; Ru 0.29 -1.20 -2.18; W 1.04 -2.29 0.50; Ru 1.63 2.15 -0.25; Ru -0.30 2.12 1.74; W -2.40 0.29 1.32; Ru 2.61 -0.33 -1.09; N -2.84 -1.06 -0.04; Ru -0.37 -0.10 3.11; N -0.86 -2.95 0.95; W -1.71 -2.59 -0.93; N 2.15 -1.55 2.07; N -0.10 0.33 -3.42; N -1.76 -1.53 -2.68"}, "host_atoms_displaced_over_1_Å_at_the_start": {"N": 3}, "rise_in_the_cell's_pressure_on_insertion_GPa": 0.99, "estimated_change_at_a_relaxed_volume_eV": {"solution_energy": -0.05, "barrier": -0.18}, "at_the_top": {"neighbours": {"N": {"count": 1, "shortest_Å": 1.91, "mean_Å": 1.91}, "Ru": {"count": 5, "shortest_Å": 2.37, "mean_Å": 2.51}, "W": {"count": 1, "shortest_Å": 2.64, "mean_Å": 2.64}}, "charge_e": 0.67, "volume_Å³": 11.9, "moment_μB": 0.0, "atoms_near": "N -1.59 0.15 -1.04; Ru 1.81 1.12 -1.05; Ru 2.00 -0.69 1.09; Ru -0.24 -1.12 2.31; Ru -0.20 0.35 -2.58; Ru -0.85 1.39 2.05; W -2.45 -0.87 0.50; N -2.68 1.04 1.33; N -0.48 3.04 0.88; W 1.08 -3.21 -0.37; Ru 1.48 0.81 3.08; Ru 2.64 -1.40 -1.93"}, "moving_most_across_the_top": "the guest", "at_the_end": {"neighbours": {"N": {"count": 2, "shortest_Å": 1.97, "mean_Å": 2.07}, "Ru": {"count": 5, "shortest_Å": 2.33, "mean_Å": 2.58}, "W": {"count": 1, "shortest_Å": 2.85, "mean_Å": 2.85}}, "charge_e": 0.94, "volume_Å³": 10.4, "moment_μB": 0.0}, "jump_Å": 2.17, "neighbours_left_behind": 4, "other_atoms_that_moved_over_1_Å": ["Ru 1.7"], "band": [[0.0, 0.0], [0.1, 0.11], [0.3, 0.73], [0.8, 1.54], [1.4, 1.81], [1.8, 1.75], [2.2, 1.7]], "other_bands'_tops_eV": ["1.81", "1.88", "1.88", "2.09 (unfinished)", "2.29 (unfinished)"], "moved_with_spin": false, "rise_in_the_cell's_pressure_from_start_to_top_GPa": 1.85}}], "run_times": ["a search for paths on the learned potential PET-MAD-S 1.6 (109 atoms): 4,568 s on 16 vCPUs (AMD EPYC).", "r²SCAN relaxations and elastic bands in our DFT code, for a guest in a void, 18 runs (109 atoms): 62 to 216 s each on one H100.", "searches for saddles and their ends with a learned potential, and not DFT, 7 runs (109 atoms): 81 to 131 s each on one shared H100.", "a search for paths on the learned potential PET-MAD-S 1.6, 3 runs (109 atoms): 786 to 2,351 s each on 4 vCPUs (AMD EPYC, Intel Xeon).", "searches for lower electronic states, and single points in r²SCAN, PBEsol and RPBE, in our DFT code, 9 runs (108 to 109 atoms): 36 to 143 s each on one H100.", "r²SCAN relaxation of an element's crystal in our DFT code (4 atoms): 23 s on 8 vCPUs (AMD EPYC).", "PBEsol relaxation of an element's crystal in our DFT code (4 atoms): 18 s on 8 vCPUs (AMD EPYC).", "RPBE relaxation of an element's crystal in our DFT code (4 atoms): 18 s on 8 vCPUs (AMD EPYC).", "searches for lower electronic states, and single points in r²SCAN, PBEsol and RPBE, in our DFT code, 2 runs (108 atoms): 39 to 40 s each on one H200."]}